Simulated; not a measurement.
{"formula": "RbBiCrCl6", "space_group": "C2", "property": "magnetic ground state among collinear orders", "method": {"name": "r²SCAN+U+rVV10 (U = 1 eV on Cr)", "program": "dft", "known_error": "On oxides and halides with a U in our tests, it told rightly whether a magnet has a net moment or is an antiferromagnet in 158 of 184, missed measured ordered moments by 0.3 μB on average, and gave an order to 10 of 11 that really have none. Its competing phases and elements may have used any of our builds. Put on one zero, their energies agreed within 0.13 meV per atom in nine of ten, but about one magnetic run in fifty ended in another state."}, "notes": ["The moments are spins alone, and a site's is that within a sphere whose radius is about 0.4 of its atom's shortest bond.", "The values with spin–orbit coupling rest on a further run, with no atom moved and the spins started along c. All the others leave it out.", "In our tests on five chlorides and bromides, the gap in r²SCAN with a U was up to 1.5 eV too narrow.", "With spin–orbit coupling a gap in r²SCAN+U+rVV10 is usually too narrow, so it needn't be nearer the real one than the gap without."], "caution": "Some of these results are doubtful; see the notes after them.", "values": {"magnetic_order": "ferromagnetic", "kind_of_order_is_decided_in_this_method": false, "net_moment_μB_per_formula_unit": 4.0, "magnetisation_T": 0.17, "site_moments_μB": {"Cr": 3.45}, "with_spin_orbit": {"sizes_of_spin_moments_μB": {"Cr": 3.45}, "net_spin_moment_μB_per_formula_unit": 3.99}, "without_it_on_the_same_k_points": {"sizes_of_spin_moments_μB": {"Cr": 3.45}, "net_spin_moment_μB_per_formula_unit": 4.0}, "list_of_orders": [{"order": "spins opposed in half of the Cr–Cr pairs at 6.78 Å and half at 6.97 Å", "energy_meV_per_magnetic_atom": -0.2}, {"order": "spins opposed in half of the Cr–Cr pairs at 6.78 Å and all at 6.97 Å", "energy_meV_per_magnetic_atom": -0.2}, {"order": "spins opposed in none of the Cr–Cr pairs at 6.78 Å and half at 6.97 Å", "energy_meV_per_magnetic_atom": -0.1}, {"order": "parallel spins", "energy_meV_per_magnetic_atom": 0}, {"order": "spins opposed in all of the Cr–Cr pairs at 6.78 Å and half at 6.97 Å", "energy_meV_per_magnetic_atom": 0.3}]}, "structure": {"cell": {"a": 6.974, "b": 11.622, "c": 6.962, "beta": 92.7}, "sites": [["Rb", "2a", 0, 0, 0], ["Bi", "2b", 0, 0.3382, 0.5], ["Cr", "2b", 0, 0.6759, 0.5], ["Cl", "4c", 0.1258, 0.5294, 0.7141], ["Cl", "4c", 0.169, 0.8205, 0.6951], ["Cl", "4c", 0.1878, 0.1971, 0.738]], "relaxed_in": "r²SCAN+U+rVV10 (U = 1 eV on Cr)", "starting_structure": "a calculated one from the Alexandria database"}, "ground_state": {"method": "r²SCAN+U+rVV10", "program": "dft", "energy_above_hull_meV_per_atom": 51}, "notes_on_the_results": {"notes": ["By their coarse meshes of k-points, the list's energies can be several meV off.", "The lowest orders that were compared lie within 1 meV per magnetic atom of each other, so in this method the crystal would order only below about 10 K, if at all, unless other pairs of spins couple more strongly.", "The magnetic order is undecided, since the lowest states are too close to rank with confidence. One of them has opposed spins and no net moment, and the values are for another.", "No state is clearly lower than this one, of those found from six collinear starts. The list's distances and energies, per Cr, are from rougher runs with fewer k-points, on the structure relaxed from parallel spins. With the full k-points, and relaxed only where that promised a gain, the best other state lies 0.2 meV per Cr lower. That is so slight that parallel spins are shown by convention. The gap depends on the order: in r²SCAN+U+rVV10 and on the same k-points, another state, with opposed spins and no net moment, has a gap that is 0.11 eV wider. The list leaves out further states, from +0.3 up.", "The electrons with a U may settle in several states, and this is the lowest that a search found in this cell."]}}